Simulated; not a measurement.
{"formula": "Cr2N", "space_group": "P2_1/c", "property": "electric field gradients and quadrupole couplings", "method": {"name": "r²SCAN", "program": "dft", "known_error": "In our tests on 74 crystals, none a known magnet or with a U, 83 quadrupole couplings lay typically 10% from the measured ones, but small ones can be far off, and in four salts with nearly degenerate d orbitals Fe's Mössbauer splittings were mostly 1.6 to 3 times too large."}, "notes": ["The gradients are for atoms at rest. Vzz is the tensor's principal value of largest size. A coupling is the size of eQVzz/h, for the isotope's tabulated quadrupole moment Q (Stone, IAEA, INDC(NDS)-0833, 2021).", "The gradients are those of the magnetic state, whose order, uneven filling of the orbitals or slight distortion can give a site a gradient or an asymmetry that the structure's symmetry forbids. Where it makes a site's atoms differ, the largest is given. An NQR line leaves out the hyperfine field of that order, which would split it.", "The remaining notes are on the crystal's structure and ground state.", "r²SCAN can give a metal moments that are too large, or that the real one lacks, and can choose the wrong order.", "r²SCAN puts the magnetic metals Cr, Fe and Co too low in energy beside many of their compounds, so this crystal's energy above the hull may be too high."], "caution": "Some of these results are doubtful; see the notes after them.", "values": {"sites": {"Cr": {"Vzz_1e21_V_per_m2": 3.37, "asymmetry": 0.54, "isotope": "53Cr", "quadrupole_coupling_size_MHz": 12.2, "highest_NQR_line_MHz": 6.41}, "N": {"Vzz_1e21_V_per_m2": 0.92, "asymmetry": 0.74, "Vzz_axis": "at 75° to its shortest bond (to Cr)", "isotope": "14N", "quadrupole_coupling_size_MHz": 0.457, "highest_NQR_line_MHz": 0.427}}}, "structure": {"cell": {"a": 2.827, "b": 4.533, "c": 5.602, "beta": 118.8}, "sites": [["Cr", "4e", 0.3434, 0.2419, 0.3324], ["N", "2a", 0, 0, 0]], "relaxed_in": "r²SCAN", "starting_structure": "a calculated one from the Alexandria database"}, "ground_state": {"method": "r²SCAN", "program": "dft", "energy_above_hull_meV_per_atom": 144, "magnetic_order": "antiferromagnetic"}, "notes_on_the_results": {"notes": ["By Löwdin's projections, N's p orbital along the axis of Vzz holds 1.40 electrons, and the two across it 1.43 each on average. These counts move charge from anions to cations, so they compare only between sites with like neighbours, and to about 0.03 electron. In our tests an imbalance of under 0.2 electron followed the gradient poorly.", "At Cr, a coarser mesh of k-points may change the gradient by up to a quarter, or by 0.04 × 10²¹ V/m² where it is small.", "The remaining notes are on the crystal's structure and ground state.", "The crystal's relaxation began in space group P4_2/mnm with 6 atoms in the primitive cell, and didn't keep that symmetry.", "Another structure of this formula, one built by analogy with a form of Mn₂N, in space group Pbcn, lies 17 meV per atom below the crystal.", "Another structure of this formula, a measured one (COD 4311894) in space group P-31m, lies 6 meV per atom below the crystal.", "The ground state's bands, in r²SCAN, touch or overlap only slightly, and that functional can close a real gap."]}, "run_times": {"this_property": ["r²SCAN single point with electric field gradients, 2 runs (12 atoms, spin-polarised): 49 s (756 k-points) and 2.0 min (1,584 k-points) on 16 vCPUs (AMD EPYC).", "r²SCAN single point (12 atoms, 756 k-points, spin-polarised): 53 s on 16 vCPUs (AMD EPYC).", "Together these used 59 vCPU-minutes."]}}